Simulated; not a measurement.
{"material": "amorphous Hf₅₃Al₁₉Nb₁₇Zr₁₁ oxide", "family": "optical oxide films and glasses", "design": {"base": "Hf", "second": "Al", "second_percent": 19, "third": "Nb", "third_percent": 17, "fourth": "Zr", "fourth_percent": 11}, "nominal_atomic_percent": {"Al": 6.35, "Hf": 17.73, "Nb": 5.69, "O": 66.56, "Zr": 3.68}, "method": "One cell of this glass, which learned potentials quenched from the melt and DFT then relaxed. One cell's values scatter about the glass's. Springs kept the hot anions from pairing. So fast a quench leaves more disorder than a real glass has, and the composition may really crystallise or unmix. VASP then calculated the cells in r²SCAN+rVV10 at one k-point, without spin. A cell counts as relaxed if no force is over 0.15 eV/Å. A learned potential proposes how the ions follow a strain or a field, and directions in which it slides are pinned. That can leave one cell's modulus a fifth too high. The moduli are Voigt's averages, an upper bound. Neighbours are counted within 1.32 times the cation's usual distance to its three nearest anions, and their means are over the cations. The mean bond length averages each kind of bond's median. The formation energy is from the elements' crystals and molecules, whose runs had their own cutoff and k-meshes, with no correction. The electrons' responses are plain r²SCAN's. The spectrum is of independent electrons on a finer mesh, with the empty bands raised by HSE06's shift. Tauc's line is fitted where α is 30,000 to 200,000 per cm, and no gap is given where it ends well below the cells' lowest transitions. The index is at 633 nm, from ε∞ in a finite field, with that spectrum's dispersion.", "check_against_measurements": {"summary": "Against measurements on dense films and bulk glasses of oxides and oxynitrides, this method's mean error, and its root-mean-square error in a change, were: density 1% low and 5% (45 cases); Young's modulus 18% low and 21% (29 cases); index 1% high and 3% (34 cases); dielectric constant κ 3% low and 37% (76 cases); Tauc gap 13% low and 23% (31 cases, and 1 with no value). Over amorphous materials of all sorts, they were 1% high and 2% for 50 bond lengths, and 1% high and 13% for 53 coordination numbers. No formation energy or thermal conductivity was compared.", "properties": {"density": {"bar": "met", "least_change_taken_as_resolved": "12%"}, "Young's modulus": {"bar": "missed, with an error in a change of 21% (23% among films), against a bar of 11% and 64% for predicting no change", "least_change_taken_as_resolved": "26%"}, "refractive index": {"bar": "missed, with an error in a change of 4.1% among films, against a bar of 3.5% and 19% for predicting no change", "least_change_taken_as_resolved": "7%"}, "dielectric constant κ": {"bar": "missed, with an error in a change of 37% (45% among films), against a bar of 15% and 90% for predicting no change", "least_change_taken_as_resolved": "57%"}, "Tauc gap": {"bar": "missed, with an error in a change of 23%, against a bar of 9% and 39% for predicting no change", "least_change_taken_as_resolved": "26%"}, "mean bond length": {"bar": "missed, with an error in a change of 2.7% among films, against a bar of 2% and 22% for predicting no change", "least_change_taken_as_resolved": "4%"}, "mean coordination number": {"bar": "missed, with an error in a change of 13% (15% among films), against a bar of 10% and 69% for predicting no change", "least_change_taken_as_resolved": "17%"}}}, "atoms_in_the_cell": {"Al": 6, "Hf": 17, "Nb": 6, "O": 66, "Zr": 4}, "density_g_per_cm3": 7.029, "youngs_modulus_gpa": 125.452, "mean_coordination": 6.061, "mean_bond_length_angstrom": 2.048, "formation_energy_ev_per_atom": -3.456, "static_dielectric_constant": 17.015, "refractive_index": 2.065, "tauc_gap_ev": 4.553, "bulk_modulus_gpa": 115.018, "shear_modulus_gpa": 47.584, "electronic_dielectric_constant": 4.124, "hse06_gap_between_levels_at_gamma_ev": 4.577, "failures": [], "structure_from_the_learned_potential": {"cubic_cell_side_angstrom": 10.704, "positions_angstrom": {"Al": [[0.481, 7.853, 10.353], [5.736, 4.44, 9.275], [8.439, 8.756, 6.169], [8.324, 0.655, 0.421], [10.346, 3.23, 8.095], [5.744, 8.263, 4.09]], "Hf": [[9.283, 9.248, 9.029], [4.375, 2.253, 1.493], [8.887, 0.894, 6.606], [1.523, 9.78, 7.181], [2.79, 4.229, 9.476], [0.72, 1.077, 9.978], [10.365, 3.802, 4.516], [9.443, 7.529, 1.943], [10.696, 6.032, 7.111], [3.33, 6.915, 7.72], [2.976, 9.715, 10.265], [7.154, 3.451, 6.774], [2.755, 9.878, 3.403], [8.288, 5.968, 9.526], [1.879, 7.175, 4.777], [7.552, 6.085, 4.993], [2.717, 6.786, 1.568]], "Nb": [[6.07, 8.996, 8.559], [2.008, 2.411, 6.337], [5.668, 9.888, 1.197], [4.281, 4.804, 4.459], [7.973, 3.632, 1.5], [9.61, 10.636, 3.643]], "O": [[6.04, 4.674, 5.461], [2.534, 0.578, 8.979], [1.843, 8.093, 2.896], [8.678, 4.452, 5.579], [9.851, 8.809, 0.391], [9.185, 4.678, 0.397], [9.012, 7.061, 6.337], [7.177, 1.678, 6.016], [8.316, 6.27, 3.181], [7.782, 9.829, 7.585], [4.596, 3.298, 10.319], [2.226, 5.172, 0.442], [2.467, 2.665, 0.829], [9.713, 4.89, 8.471], [0.711, 9.554, 9.23], [7.06, 5.143, 8.173], [4.581, 6.602, 1.115], [0.272, 6.549, 1.094], [6.39, 8.571, 2.414], [5.002, 8.878, 10.147], [8.447, 10.159, 5.086], [0.77, 0.164, 3.285], [3.226, 1.111, 2.814], [2.573, 0.695, 6.263], [9.002, 3.33, 2.976], [8.744, 2.566, 7.799], [1.333, 7.555, 6.847], [10.6, 2.144, 0.946], [3.382, 3.689, 5.617], [1.808, 9.222, 5.174], [0.4, 1.497, 7.59], [3.786, 9.332, 1.582], [4.306, 5.466, 8.871], [5.332, 10.681, 8.05], [0.449, 3.852, 6.599], [3.028, 2.851, 7.996], [10.159, 7.263, 9.007], [0.736, 3.985, 2.689], [9.439, 0.502, 9.761], [7.481, 2.187, 0.473], [1.633, 0.07, 0.718], [10.077, 9.632, 7.041], [5.766, 0.758, 2.117], [4.45, 0.653, 0.002], [2.205, 7.845, 10.586], [3.504, 6.44, 5.797], [7.664, 7.875, 9.018], [4.264, 3.613, 3.048], [5.655, 6.477, 3.801], [9.748, 1.589, 4.906], [0.784, 3.241, 9.535], [5.784, 2.97, 8.179], [6.734, 5.014, 10.654], [2.932, 5.865, 3.446], [5.294, 7.735, 7.561], [1.82, 5.575, 8.289], [4.339, 9.191, 4.309], [7.154, 10.128, 10.622], [7.948, 7.05, 0.71], [6.995, 8.06, 5.307], [1.339, 2.527, 4.537], [3.024, 8.862, 8.22], [9.801, 8.764, 3.45], [8.715, 0.337, 2.112], [0.401, 5.802, 4.976], [6.512, 4.307, 2.362]], "Zr": [[0.42, 4.257, 0.762], [1.394, 1.922, 2.427], [6.372, 6.299, 1.742], [4.457, 1.535, 8.838]]}}, "structure_relaxed_by_dft": {"cubic_cell_side_angstrom": 10.692, "positions_angstrom": {"Al": [[0.488, 7.852, 10.336], [5.736, 4.437, 9.258], [8.433, 8.742, 6.164], [8.319, 0.654, 0.413], [10.337, 3.221, 8.092], [5.727, 8.252, 4.094]], "Hf": [[9.269, 9.236, 9.025], [4.394, 2.265, 1.496], [8.878, 0.891, 6.615], [1.523, 9.777, 7.178], [2.789, 4.221, 9.474], [0.729, 1.072, 9.963], [10.343, 3.782, 4.502], [9.427, 7.524, 1.936], [0.011, 6.023, 7.106], [3.327, 6.908, 7.72], [2.979, 9.699, 10.258], [7.151, 3.442, 6.767], [2.733, 9.873, 3.383], [8.291, 5.963, 9.51], [1.879, 7.185, 4.777], [7.546, 6.08, 4.994], [2.702, 6.778, 1.573]], "Nb": [[6.057, 8.985, 8.548], [2.014, 2.423, 6.32], [5.668, 9.884, 1.202], [4.276, 4.814, 4.461], [7.942, 3.634, 1.469], [9.596, 10.634, 3.633]], "O": [[6.039, 4.655, 5.443], [2.535, 0.573, 8.974], [1.809, 8.092, 2.887], [8.677, 4.45, 5.574], [9.837, 8.797, 0.387], [9.18, 4.683, 0.383], [9.003, 7.049, 6.332], [7.167, 1.663, 6.019], [8.306, 6.25, 3.171], [7.772, 9.819, 7.58], [4.599, 3.301, 10.309], [2.223, 5.167, 0.452], [2.472, 2.668, 0.81], [9.707, 4.88, 8.457], [0.719, 9.537, 9.23], [7.054, 5.14, 8.161], [4.569, 6.591, 1.106], [0.274, 6.546, 1.091], [6.384, 8.56, 2.423], [5.002, 8.867, 10.147], [8.457, 10.151, 5.092], [0.765, 0.172, 3.277], [3.234, 1.106, 2.789], [2.583, 0.701, 6.278], [8.976, 3.334, 2.952], [8.734, 2.567, 7.799], [1.346, 7.554, 6.84], [10.59, 2.137, 0.939], [3.371, 3.697, 5.627], [1.785, 9.235, 5.17], [0.397, 1.482, 7.6], [3.788, 9.312, 1.584], [4.302, 5.459, 8.861], [5.335, 10.667, 8.04], [0.455, 3.826, 6.596], [3.025, 2.848, 7.995], [10.151, 7.248, 8.995], [0.729, 3.983, 2.688], [9.431, 0.503, 9.741], [7.468, 2.181, 0.438], [1.633, 0.062, 0.728], [10.068, 9.617, 7.046], [5.775, 0.768, 2.122], [4.45, 0.652, 0.011], [2.209, 7.829, 10.569], [3.506, 6.423, 5.797], [7.653, 7.865, 9.004], [4.221, 3.618, 3.054], [5.649, 6.465, 3.803], [9.735, 1.607, 4.901], [0.787, 3.237, 9.525], [5.774, 2.967, 8.165], [6.743, 4.995, 10.642], [2.93, 5.883, 3.449], [5.287, 7.715, 7.548], [1.814, 5.569, 8.287], [4.291, 9.13, 4.301], [7.157, 10.103, 10.608], [7.926, 7.048, 0.707], [6.988, 8.057, 5.3], [1.339, 2.514, 4.526], [3.024, 8.857, 8.217], [9.773, 8.76, 3.445], [8.693, 0.341, 2.104], [0.418, 5.787, 4.981], [6.457, 4.277, 2.329]], "Zr": [[0.416, 4.255, 0.759], [1.404, 1.926, 2.41], [6.353, 6.293, 1.737], [4.453, 1.535, 8.827]]}}, "run_times": ["melt and quench on the learned potential PET-MAD-S 1.6 (with VASP's single points, to correct its pressure), 6 runs (99 to 102 atoms): 5,759 to 7,517 s each on 4 vCPUs (AMD EPYC).", "r²SCAN+rVV10 relaxation in VASP, 6 runs (99 to 102 atoms): 365 to 581 s each on 16 vCPUs (AMD EPYC, Intel Xeon).", "r²SCAN response to a field in VASP, 4 runs (99 to 102 atoms): 1,150 to 2,118 s each on 16 vCPUs (AMD EPYC, Intel Xeon).", "r²SCAN+rVV10 force constants in VASP, 4 runs (99 to 102 atoms): 498 to 808 s each on 16 vCPUs (AMD EPYC, Intel Xeon).", "r²SCAN+rVV10 elastic constants in VASP, 6 runs (99 to 102 atoms): 853 to 1,194 s each on 16 vCPUs (AMD EPYC, Intel Xeon).", "HSE06 levels in VASP, 4 runs (99 to 102 atoms): 203 to 302 s each on 16 vCPUs (AMD EPYC, Intel Xeon).", "r²SCAN optical spectrum in VASP, 4 runs (99 to 102 atoms): 510 to 1,114 s each on 16 vCPUs (AMD EPYC, Intel Xeon)."]}